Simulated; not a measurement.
{"formula": "MgAl2S4", "space_group": "Pnma", "property": "effective masses", "method": {"name": "r²SCAN without spin–orbit coupling or phonons, as the bare bands' conductivity masses, averaged over each edge's carriers at 300 K", "program": "Our DFT code and BoltzTraP2 26.3.1", "known_error": "In our tests against HSE06 with spin–orbit coupling, r²SCAN's mean masses were 8% off for the electrons of 12 semiconductors and 13% off for the holes of nine, which were mostly too light."}, "notes": ["A carrier's mass is the harmonic mean over directions.", "The distance to the next band is the least at one k-point, among the states within 0.1 eV of the edge.", "Coordinates of k are in the reciprocal axes of the conventional cell.", "The remaining notes are on the crystal's structure and ground state.", "The gap in r²SCAN is typically 20 to 30% too narrow, by our tests."], "caution": "The crystal's structure or ground state is in some doubt; see the notes after the results.", "structure": {"cell": {"a": 12.549, "b": 7.232, "c": 5.926}, "sites": [["Mg", "4c", 0.2344, 0.25, 0.4975], ["Al", "4a", 0, 0, 0], ["Al", "4c", 0.4147, 0.25, 0.9099], ["S", "4c", 0.0738, 0.25, 0.7711], ["S", "4c", 0.4159, 0.25, 0.2866], ["S", "8d", 0.1581, 0.5047, 0.2393]], "relaxed_in": "r²SCAN", "starting_structure": "a measured one from the Crystallography Open Database"}, "values": {"electron_mass_mₑ": 0.7, "electron_masses_by_direction_mₑ": {"along c": 0.47, "along a": 0.58, "along b": 2.1}, "electron_density_of_states_mass_mₑ": 1.3, "effective_density_of_conduction_states_at_300_K_per_cm3": 3.5e+19, "conduction_bottom_at": "near k = (0, 0.19, 0)", "distance_to_the_next_conduction_band_eV": 0.28, "hole_mass_mₑ": 1.7, "hole_masses_by_direction_mₑ": {"along b": 1.3, "along a": 1.5, "along c": 3.2}, "hole_density_of_states_mass_mₑ": 4.1, "effective_density_of_valence_states_at_300_K_per_cm3": 2.1e+20, "valence_top_at": "near k = (0, 0.19, 0)", "distance_to_the_next_valence_band_eV": 0.0}, "ground_state": {"method": "r²SCAN", "program": "our DFT code", "energy_above_hull_meV_per_atom": 0, "magnetic_order": "none"}, "notes_on_the_results": {"notes": ["The remaining notes are on the crystal's structure and ground state.", "Only estimates put some other structures of this formula higher, so one may still be lower. They rest on stored DFT results in ABINIT's r²SCAN, shifted by a fit to the scale of our DFT code's r²SCAN. Only the shift depends on structures that a learned potential relaxed."]}, "run_times": {"this_property": ["Our DFT code, r²SCAN single point with band energies, 6 runs (28 atoms, 16 k-points): from 8 s (bands at 28 k-points) to 43 s (bands at 320 k-points) on 16 vCPUs (AMD EPYC), summing to 2.5 min.", "Our DFT code, r²SCAN single point with band energies (28 atoms, 16 k-points, bands at 2 k-points): 10 s on 4 vCPUs (AMD EPYC).", "BoltzTraP2, band interpolation and Boltzmann transport (28 atoms, 10 bands, 535 irreducible k-points): 15 s on 4 vCPUs (AMD EPYC).", "Together these used 42 vCPU-minutes."]}}